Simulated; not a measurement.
{"formula": "KCo2SbCl8", "space_group": "R-3", "property": "Bader charges", "method": {"name": "r²SCAN+U+rVV10 (U = 2.3 eV on Co), with Bader's analysis of the density", "program": "our DFT code", "known_error": "In our tests on over 100 crystals, our DFT code's and VASP's mean charges of an element differed by 0.01 e in the median, and by about 0.3 e at most, in perchlorates, where our DFT code's match a calculation with all the electrons."}, "notes": ["Sites are numbered by element in the order of the structure's list, and are given only where an element's atoms differ by 0.05 e or more.", "A Bader charge is not an oxidation state: in a salt it's usually smaller, and in an alloy it also counts how the atoms share the space.", "Our own script averages the atoms' charges, and gives any maximum of the density on a bond between two like atoms of a non-metal or metalloid to those atoms.", "The values leave out spin–orbit coupling.", "The remaining notes are on the crystal's structure and ground state.", "In our tests on five chlorides and bromides, the gap in r²SCAN with a U was up to 1.5 eV too narrow.", "r²SCAN+U+rVV10 can choose the wrong magnetic order, or give one to a crystal that really has none."], "structure": {"cell": {"a": 6.327, "c": 26.987}, "sites": [["K", "3a", 0, 0, 0], ["Co", "6c", 0, 0, 0.2513], ["Sb", "3b", 0, 0, 0.5], ["Cl", "6c", 0, 0, 0.3327], ["Cl", "18f", 0.0003, 0.3142, 0.8903]], "relaxed_in": "r²SCAN+U+rVV10 (U = 2.3 eV on Co)", "starting_structure": "a calculated one from the Alexandria database"}, "values": {"mean_charges_e": {"K": 0.91, "Co": 1.22, "Sb": 1.72, "Cl": -0.63}, "charges_of_unlike_sites_e": {"Cl1": -0.67, "Cl2": -0.62}, "mean_basin_volumes_Å3": {"K": 24.2, "Co": 12.9, "Sb": 18.5, "Cl": 30.4}}, "ground_state": {"method": "r²SCAN+U+rVV10", "program": "our DFT code", "energy_above_hull_meV_per_atom": 91, "magnetic_order": "antiferromagnetic"}, "run_times": {"this_property": ["Our DFT code, r²SCAN+U+rVV10 single point with Bader charges (12 atoms, 196 k-points, spin-polarised): 74 s on 16 vCPUs (Intel Xeon)."]}}